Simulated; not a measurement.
{"formula": "W", "space_group": "Im-3m", "property": "lattice thermal conductivity", "of": {"temperature_K": 600}, "method": {"name": "the phonons' Boltzmann equation with three-phonon, four-phonon and isotope scattering but none by electrons, and wave-like tunnelling between branches, on forces from r²SCAN", "program": "The DFT code, phono3py 4.13 and FourPhonon 1.3, with our own scripts for the force constants", "known_error": "In our test on six metals, against the lattice's part in published calculations that have the electrons' scattering, three came within 15% and three were about 2 to 4 times too high, and four carbides and nitrides that we checked for their high values were 4 to 9 times too high."}, "notes": ["The conductivity is a mean over directions, for the perfect lattice as it is at 0 K, whether or not that survives to this temperature.", "The force constants were fitted to the forces in 66 randomly displaced supercells.", "In r²SCAN the crystal has no gap, or one of under 0.1 eV. Heat that electrons carry, which is most of a good metal's, is left out, and so is their scattering of phonons. In our test, InAs, InSb and black phosphorus, whose calculated gaps are under 0.1 eV, came within 13% of their measured conductivities. Cu, TiC and θ-TaN came within 15% of the lattice's part in published calculations that have that scattering, but W was 4 times as high. Al was about 2 to 3.5 times as high as published even without it.", "The strongest bonds set the cubic forces' share, which says little of a loosely held atom.", "The carriers' medians are weighted by the heat that each mode carries, and that of the free path needn't be the product of the other two. These medians follow whichever modes still carry the heat, so more scattering can raise them.", "Branches are counted from the lowest at each wavevector.", "The phonons' mesh has 29,791 wavevectors, and a listed mode's share of the heat is that of all its equivalent wavevectors together. The modes nearest Γ also stand for the longer waves that the mesh misses, so their shares, and those of the lowest frequencies, depend on the mesh. The four-phonon rates are sampled at random, so the lifetime and share of a mode that is scattered mostly that way can be far off.", "The grains' walls are taken to scatter every phonon.", "The heat capacity and the diffusivity too are the vibrations' alone.", "The supercells' electrons are smeared by 0.2 eV, which weakens any anomaly that comes from the Fermi surface.", "Wavevectors q are in the reciprocal axes of the conventional cell.", "The values leave out spin–orbit coupling."], "caution": "Some of these results are doubtful; see the notes after them.", "values": {"conductivity_W_per_m_K": 88, "isotopically_pure_conductivity_W_per_m_K": 100, "conductivity_in_100_nm_grains_W_per_m_K": 45, "lattice_thermal_diffusivity_mm2_per_s": 34, "isochoric_heat_capacity_MJ_per_m3_K": 2.57, "heat_carriers": {"median_free_path_nm": 87, "median_speed_km_per_s": 2.3, "median_lifetime_ps": 27, "percent_of_heat_capacity_that_carries_half_the_heat": 14}, "frequency_below_which_heat_is_carried_cm-1": {"50%": 136, "90%": 181}, "percent_of_heat_by_frequency_cm-1": {"0 to 20": 1, "20 to 40": 4, "40 to 60": 2, "60 to 80": 4, "80 to 100": 9, "100 to 120": 15, "120 to 140": 20, "140 to 160": 20, "160 to 180": 16, "180 to 200": 8, "over 200": 3}, "percent_of_heat_by_branch": {"1": 27, "2": 40, "3": 34}, "modes_that_carry_the_most_heat": [{"branch": 3, "at": "q = (1/31, 1/31, 0)", "equivalent_wavevectors": 12, "frequency_cm-1": 25, "speed_km_per_s": 5.3, "lifetime_ps": 440, "percent_of_heat": 2.5}, {"branch": 3, "at": "q = (5/31, 4/31, 1/31)", "equivalent_wavevectors": 48, "frequency_cm-1": 110, "speed_km_per_s": 4.4, "lifetime_ps": 33, "percent_of_heat": 0.5}, {"branch": 3, "at": "q = (7/31, 2/31, 1/31)", "equivalent_wavevectors": 48, "frequency_cm-1": 124, "speed_km_per_s": 4.2, "lifetime_ps": 35, "percent_of_heat": 0.5}, {"branch": 3, "at": "q = (2/31, 1/31, 1/31)", "equivalent_wavevectors": 24, "frequency_cm-1": 44, "speed_km_per_s": 5.2, "lifetime_ps": 62, "percent_of_heat": 0.5}, {"branch": 3, "at": "q = (6/31, 3/31, 1/31)", "equivalent_wavevectors": 48, "frequency_cm-1": 115, "speed_km_per_s": 4.3, "lifetime_ps": 32, "percent_of_heat": 0.5}, {"branch": 1, "at": "q = (1/31, 1/31, 0)", "equivalent_wavevectors": 12, "frequency_cm-1": 14, "speed_km_per_s": 2.9, "lifetime_ps": 260, "percent_of_heat": 0.5}, {"branch": 3, "at": "q = (5/31, 2/31, 1/31)", "equivalent_wavevectors": 48, "frequency_cm-1": 95, "speed_km_per_s": 4.7, "lifetime_ps": 24, "percent_of_heat": 0.5}, {"branch": 3, "at": "q = (4/31, 3/31, 1/31)", "equivalent_wavevectors": 48, "frequency_cm-1": 89, "speed_km_per_s": 4.7, "lifetime_ps": 24, "percent_of_heat": 0.4}], "heat_capacity_weighted_anharmonic_linewidth_percent_of_frequency": 0.17, "cubic_forces_at_classical_thermal_displacements_percent_of_harmonic": 11, "four_phonon_percent_of_heat_carrying_phonons_scattering": 23, "tunnelling_percent_of_conductivity": 0}, "structure": {"cell": {"a": 3.169}, "sites": [["W", "2a", 0, 0, 0]], "relaxed_in": "r²SCAN", "starting_structure": "a measured one from the Crystallography Open Database"}, "ground_state": {"method": "r²SCAN", "program": "dft", "energy_above_hull_meV_per_atom": 0, "magnetic_order": "none"}, "notes_on_the_results": {"notes": ["Its phonons live so long that scattering by electrons, which is left out, may well dominate. So the conductivity may be several times too high, and fall too fast with temperature.", "The conductivity would be 78% higher without four-phonon scattering, and 32% lower in the relaxation-time approximation. The rise without four-phonon scattering is more than those collisions' share suggests, partly since it rests on modes with little other scattering, which are sampled coarsely.", "A separate calculation of its harmonic spectrum, by frozen waves, found no imaginary mode at its own wavevectors."]}, "run_times": {"this_property": ["Drawing of randomly displaced supercells: 1 s on 4 vCPUs (AMD EPYC).", "r²SCAN single point, 68 runs: from 11 s (21 atoms, 48 k-points) to 89 s (29 atoms, 112 k-points) on 16 vCPUs, summing to 30 min.", "r²SCAN single point, 2 runs (16 atoms, 72 k-points): 30 to 31 s each on 4 vCPUs (AMD EPYC).", "phono3py and FourPhonon, phonon Boltzmann transport with three-phonon scattering and randomly sampled four-phonon processes, after a fit of force constants to given forces (1 atom, 29,791 three-phonon q-points): 10 min on 16 vCPUs (Intel Xeon).", "Together these used 11 vCPU-hours."]}}